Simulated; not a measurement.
{"formula": "CaEu2Te3", "space_group": "P-3m1", "property": "band gap", "method": {"name": "HSE06, without phonons or spin–orbit coupling", "program": "our DFT code", "known_error": "In our tests on three rock-salt chalcogenides of divalent europium, HSE06's gap was 1 to 1.5 eV narrower than the measured one, and we have no test on its other compounds."}, "notes": ["The least direct gap is taken within one spin.", "With divalent europium this gap depends on the code: VASP's is usually about 0.3 eV narrower than our DFT code's.", "Spin–orbit coupling, which is left out, may narrow this gap.", "In our tests on 257 tellurides, it took 0.2 eV off the gap in the median, and up to 0.6.", "HSE06 with spin–orbit coupling isn't set up here for magnets.", "The remaining notes are on the crystal's structure and ground state.", "r²SCAN can make the volume of a compound of divalent Eu 5% too small."], "caution": "The crystal's structure or ground state is in some doubt; see the notes after the results.", "values": {"band_gap_eV": 1.09, "gap_type": "indirect", "valence_top_at": "Γ", "conduction_bottom_at": "M", "least_direct_gap_eV": 1.52, "least_direct_gap_at": "M", "band_gap_with_spin_orbit_eV": null}, "structure": {"cell": {"a": 4.567, "c": 11.189}, "sites": [["Ca", "1a", 0, 0, 0], ["Eu", "2d", "1/3", "2/3", 0.3306], ["Te", "1b", 0, 0, 0.5], ["Te", "2d", "1/3", "2/3", 0.8398]], "relaxed_in": "r²SCAN+rVV10", "starting_structure": "a calculated one from the Open Quantum Materials Database"}, "ground_state": {"method": "r²SCAN+rVV10", "program": "our DFT code", "energy_above_hull_meV_per_atom": 5, "band_gap_eV": 0.0, "band_gap_with_spin_orbit_eV": 0.0, "magnetic_order": "ferromagnetic", "kind_of_order_is_decided_in_this_method": false}, "notes_on_the_results": {"notes": ["Both edges belong to the majority spin.", "The structure was relaxed as a metal's, since r²SCAN+rVV10 leaves it no gap.", "The remaining notes are on the crystal's structure and ground state.", "The magnetic order is undecided, since the lowest states are too close to rank with confidence.", "r²SCAN puts europium's filled 4f states too high, which often closes a gap, and then makes its magnetic order unreliable. In that functional the crystal's electrons nearly fill whole bands, so the real one may well be a semiconductor.", "Spin–orbit coupling takes the ground state's density of states at the Fermi level from 0.15 to 0.84 per eV per atom. So large a change may come from a sharp peak, and is then unreliable.", "r²SCAN+rVV10 can choose the wrong magnetic order in a metal."]}, "run_times": {"this_property": ["Our DFT code, HSE06 single point with band energies (6 atoms, 72 k-points, bands at 2 k-points, spin-polarised): 20 s on 16 vCPUs (AMD EPYC)."]}}